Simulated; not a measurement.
{"formula": "Y2Zr2O7", "space_group": "Fd-3m", "property": "orbital make-up of the electronic states", "method": {"name": "r²SCAN, with Löwdin's projections of the states", "program": "our DFT code", "known_error": "In our tests on 61 crystals, our DFT code and VASP agreed within 0.05 eV on a centre and 1 point on a share nine times in ten, but another choice of orbitals often changes a share by 10 to 60% of itself, and typically moves a centre by 0.1 eV, or by 0.3 for an early metal's d and 0.7 for a metal's p."}, "notes": ["Our DFT code projects the states on free atoms' orbitals, made orthogonal by Löwdin's method, and our own script averages over energy, so counts and shares are approximate.", "A shell's centre is the mean energy of the middle 80% of its filled states, over all its element's atoms, and its marks are the means around their 10% and 90% points. Its count includes its share of the bonds, so a formally empty shell has one too.", "What a shell has below the lowest energy that is counted, as in the 2s bands of N, O and F, is left out, so its count can be short.", "Energies are from the valence-band top, and states are counted down to −12 eV. A shell may have gaps between its marks, so its centre is a mean and needn't be a level. Weight in a distant band can pull a mark far out, and the centre too.", "The shares of the highest filled and the lowest empty state are means over any states that are degenerate with them. Those within 0.3 eV can differ, since a flatter band nearby can outweigh that state.", "The rest of the states lies in shells that aren't named, such as most elements' outer s, or in no orbital, as between the atoms. Most metals' empty p shells aren't projected on, so their neighbours' counts and shares take in part of that weight.", "The d shell of Y is wide enough to take in part of the neighbours' states, so its weight in the filled states can be too high.", "The remaining notes are on the crystal's structure and ground state.", "The gap in r²SCAN is typically 20 to 30% too narrow, by our tests."], "caution": "The crystal's structure or ground state is in some doubt; see the notes after the results.", "structure": {"origin_choice": 2, "cell": {"a": 10.493}, "sites": [["Y", "16c", 0, 0, 0], ["Zr", "16d", 0.5, 0.5, 0.5], ["O", "8a", 0.125, 0.125, 0.125], ["O", "48f", 0.4099, 0.125, 0.125]], "relaxed_in": "r²SCAN", "starting_structure": "a calculated one from the Materials Project"}, "values": {"filled_shells": {"Y 4d": {"electrons_per_atom": 1.1, "centre_eV": -2.52, "lower_mark_eV": -3.7, "upper_mark_eV": -1.1}, "Zr 4d": {"electrons_per_atom": 1.7, "centre_eV": -3.08, "lower_mark_eV": -3.9, "upper_mark_eV": -1.4}, "O 2p": {"electrons_per_atom": 4.9, "centre_eV": -1.93, "lower_mark_eV": -3.6, "upper_mark_eV": -0.4}}, "shares_within_0.3_eV_of_the_valence_band_top_percent": {"O 2p": 96, "Y 4d": 1, "Zr 4d": 1, "the rest": 2}, "shares_within_0.3_eV_of_the_conduction_band_bottom_percent": {"Zr 4d": 56, "O 2p": 22, "Y 4d": 1, "the rest": 21}, "shares_of_the_highest_filled_state_percent": {"O 2p": 98, "Y 4d": 1, "the rest": 2}, "shares_of_the_lowest_empty_state_percent": {"Zr 4d": 55, "O 2p": 19, "Y 4d": 1, "the rest": 26}}, "ground_state": {"method": "r²SCAN", "program": "our DFT code", "energy_above_hull_meV_per_atom": 55, "magnetic_order": "none"}, "notes_on_the_results": {"notes": ["The remaining notes are on the crystal's structure and ground state.", "Learned potentials relaxed some other structures of this formula and put them higher, and DFT didn't calculate them, so one may still be lower."]}, "run_times": {"this_property": ["Our DFT code, r²SCAN single point with density of states (22 atoms, 4×4×4 k-mesh, 9×9×9 k-mesh for the density of states): 13 s on 16 vCPUs (AMD EPYC)."]}}